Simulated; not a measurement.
{"material": "amorphous SiO₂/largely crystalline HfO₂ with an oxide layer of 75% Na and 25% Tb", "family": "dipole layers between amorphous silica and largely crystalline hafnia", "design": {"dopant": "Na", "codopant": "Tb", "share": 25}, "added_cations_1e14_per_cm2": {"Na": 5.44, "Tb": 1.81}, "method": "Learned potentials made this structure. NEP89 quenched the two films, and PET-MAD relaxed them, and then, with every mass set to 25 u, melted the middle of the stack at 5000 K, held it at 3200 K for 4.5 ps, cooled it to 1400 K in 9 ps and then to 100 K, and relaxed it. r²SCAN in our DFT code at 500 eV (PAW, Γ point, dipole correction) then relaxed it for up to 12 steps, towards 0.12 eV/Å. Atoms tagged 0 stayed where the potentials put them, and those tagged 2 moved as one body. The undoped stacks' and crystalline oxides' values were calculated beforehand in our DFT code, with the same PAW files. A threshold shift is the vacuum step of a blank, which is the same stack with a layer of HfO₂, less this stack's. The learned potential is poor for open 4f shells, so it melted Y in place of Tb, and only the DFT relaxation tells the two apart. There Tb is trivalent, with its 4f electrons held in the core, so their levels are left out of the gap.", "check_against_measurements": "This method missed its check: for six elements, differences between mean shifts were 0.32 V off, where 0.25 was allowed and predicting no change gives 0.44. That supports a large change's direction, and not its size. The other quantities are unchecked. No measured shift was compared for Na. No measured shift was compared for Tb.", "limits": "There is no silicon channel, gate metal or fixed charge, and the layer was put at the interface by hand. The potentials have no explicit long-range electrostatics. PET-MAD's energies favour large dipoles more than r²SCAN's do, so it probably exaggerates differences between layers. The slab's free faces can set its gap. The melt's height is fixed by an assumed volume for each oxide, which the added thickness mostly repeats.", "note": "This is one small glass. Its step scatters from glass to glass by 0.6 to 1.2 V, depending on the layer, so only the mean of many is a prediction. A state's shares are as our DFT code divides it among the atoms, and another division would give other shares.", "caution": "Some of these results are doubtful; see the notes after them.", "zero_of_the_shifts": "The blank only adds HfO₂ to HfO₂, which should shift nothing, yet its vacuum step lies 0.26 ± 0.05 V from that of the stack with no layer, for an unknown cause. So the zero of these shifts is unsure by about that much, and those from the blank were mostly more negative than the measured ones.", "threshold_shift_of_all_cells_V": {"mean": -1.317, "standard_error": 0.083, "cells": 126, "mean_from_the_stack_with_no_layer": -1.059}, "r2SCAN": {"vacuum_step_hafnia_less_silica_eV": 0.062, "slab_gap_eV": 4.091, "highest_filled_state_shares": {"O": 0.95, "Si": 0.0, "Hf": 0.05, "Tb": 0.0, "Na": 0.0}, "lowest_empty_state_shares": {"O": 0.64, "Si": 0.24, "Hf": 0.04, "Tb": 0.01, "Na": 0.08}, "threshold_shift_V": -0.836, "largest_force_left_eV_per_angstrom": 0.334, "dopants": {"Na": {"effective_coordination_number": 4.56, "oxygen_bond_angstrom": 2.395, "share_of_its_oxygens_on_Si": 0.5, "share_of_its_oxygens_on_Hf": 0.62}, "Tb": {"effective_coordination_number": 5.2, "oxygen_bond_angstrom": 2.25, "share_of_its_oxygens_on_Si": 0.4, "share_of_its_oxygens_on_Hf": 0.6}}, "Si_O_Si_bridges": 45, "oxygens_on_one_Si": 6, "O_O_bonds": 0}, "structure_from_the_learned_potentials": {"cell_angstrom": [10.5, 10.5, 28.0], "elements": "O O O O O O Si O O O O Si O Si O O O O O O Si Si O O O Si O O Si Si O O Si O O O Si Si O O O Si O Si O Si O O O O O Si Si Si O O Si Si O Si O Si O Si O O O Si O O O Si O O O Hf O O O Hf Hf Hf O O O Hf Hf O O O O O O O O O O O Hf O O Hf O Hf O Hf O O Hf Hf O O Hf O O Hf Hf Hf O O O O O Hf Hf Hf O O O O O O Hf O O O Hf Hf O O Hf Hf O O Tb Na Na Na O O Na Na O Tb O Na O O", "tags": "10001101011011010100010001101011110100110100101110011000110110110010001012112222121121221212222111111221211221212112211222212111121221121112221211111111111111", "positions_angstrom": [[3.824, 2.636, 13.798], [0.661, 9.747, 8.091], [6.392, 0.08, 5.826], [7.056, 6.276, 7.716], [9.566, 1.627, 11.774], [6.513, 4.135, 9.34], [3.548, 4.322, 8.337], [0.586, 0.097, 13.121], [1.014, 5.761, 5.468], [2.241, 7.986, 9.165], [2.751, 9.051, 13.45], [2.032, 4.522, 5.767], [3.063, 7.006, 11.732], [7.389, 9.534, 9.724], [0.21, 8.219, 5.973], [8.703, 2.118, 9.377], [8.786, 9.761, 6.815], [3.69, 5.304, 9.636], [6.623, 9.384, 8.24], [3.448, 2.837, 8.985], [7.683, 5.137, 8.646], [3.718, 8.366, 12.344], [4.848, 4.446, 7.368], [6.923, 8.059, 5.89], [3.56, 4.6, 5.115], [0.882, 6.968, 9.205], [4.696, 3.119, 11.386], [0.083, 6.417, 7.879], [2.59, 9.485, 9.852], [8.781, 2.547, 7.84], [8.958, 9.954, 9.547], [2.715, 4.583, 12.106], [1.252, 9.426, 14.043], [1.361, 10.037, 15.522], [0.452, 0.403, 5.712], [5.607, 3.844, 16.87], [10.4, 6.648, 6.269], [6.131, 1.59, 6.393], [1.267, 5.751, 10.188], [8.029, 6.703, 12.601], [1.228, 3.154, 5.318], [3.273, 3.085, 12.366], [7.602, 1.926, 6.952], [0.953, 1.858, 6.279], [10.269, 7.895, 9.908], [5.069, 4.354, 5.761], [8.326, 5.858, 9.955], [5.14, 8.087, 12.991], [7.277, 2.898, 11.465], [2.431, 1.623, 6.888], [10.278, 2.245, 7.333], [0.478, 1.652, 12.726], [8.216, 1.711, 10.851], [3.51, 1.493, 8.08], [5.62, 2.829, 5.441], [5.017, 1.381, 7.546], [7.484, 6.644, 11.133], [6.092, 3.908, 10.909], [8.871, 6.285, 5.783], [2.723, 5.668, 10.911], [1.161, 10.0, 10.502], [7.275, 6.494, 6.124], [7.1, 8.136, 10.5], [10.463, 9.456, 9.559], [2.263, 4.556, 7.379], [8.531, 4.134, 7.708], [7.116, 0.403, 10.679], [10.399, 9.663, 6.645], [6.222, 5.468, 5.369], [3.064, 0.186, 8.89], [0.399, 8.085, 14.043], [7.186, 9.444, 6.705], [2.225, 9.57, 18.329], [4.038, 10.187, 22.873], [5.904, 6.423, 17.252], [9.276, 7.492, 18.772], [9.274, 2.54, 20.871], [7.534, 7.747, 22.827], [7.54, 10.189, 22.876], [5.785, 3.788, 22.455], [5.892, 2.522, 18.525], [7.537, 1.129, 21.35], [9.308, 0.975, 17.219], [7.794, 8.931, 18.762], [4.036, 2.494, 22.822], [0.737, 10.494, 17.346], [4.04, 6.374, 21.35], [9.287, 0.01, 21.062], [8.653, 3.552, 16.012], [4.035, 4.937, 22.881], [4.188, 5.53, 14.979], [2.28, 2.534, 20.87], [0.54, 4.934, 22.885], [9.282, 7.788, 20.87], [5.789, 0.011, 21.058], [7.439, 1.226, 19.15], [7.641, 3.715, 18.563], [6.504, 3.948, 13.973], [2.192, 2.659, 18.654], [7.505, 6.476, 19.301], [0.253, 3.564, 17.94], [5.79, 9.039, 22.448], [5.783, 2.537, 20.867], [4.096, 5.57, 16.922], [7.535, 4.938, 22.885], [9.243, 2.422, 18.682], [3.127, 4.225, 18.026], [0.53, 2.492, 22.826], [9.284, 3.788, 22.46], [5.97, 7.765, 18.748], [5.789, 5.258, 21.066], [5.604, 9.269, 17.522], [7.537, 6.377, 21.355], [4.065, 6.874, 19.148], [1.919, 2.153, 12.042], [2.291, 9.036, 22.448], [0.541, 6.371, 21.353], [7.395, 10.282, 17.336], [0.17, 5.335, 15.12], [2.296, 7.783, 20.863], [7.53, 2.495, 22.828], [4.044, 7.744, 22.821], [9.289, 5.262, 21.073], [2.22, 7.652, 18.628], [4.037, 1.125, 21.348], [0.085, 3.612, 15.85], [0.585, 6.667, 19.286], [8.052, 9.363, 15.724], [0.503, 1.279, 19.242], [0.546, 7.742, 22.82], [6.048, 1.358, 16.874], [2.289, 5.256, 21.063], [9.288, 9.04, 22.453], [1.938, 1.67, 16.979], [7.581, 6.176, 15.194], [0.538, 10.183, 22.879], [7.497, 5.056, 16.905], [5.542, 2.619, 14.937], [4.05, 1.701, 19.092], [2.285, 0.008, 21.059], [0.536, 1.124, 21.352], [2.286, 3.787, 22.456], [2.592, 6.891, 16.864], [5.79, 7.786, 20.863], [5.959, 6.044, 13.789], [3.899, 0.158, 17.25], [2.053, 6.437, 14.528], [5.346, 0.811, 12.093], [3.729, 9.376, 11.019], [6.323, 1.083, 14.11], [6.184, 9.399, 14.495], [8.601, 1.091, 14.671], [6.162, 5.498, 11.431], [9.367, 7.48, 15.442], [0.085, 2.534, 14.034], [8.743, 4.627, 13.6], [10.288, 8.635, 17.452], [9.088, 6.203, 17.284]]}, "structure_after_r2SCAN": {"cell_angstrom": [10.5, 10.5, 28.0], "elements": "O O O O O O Si O O O O Si O Si O O O O O O Si Si O O O Si O O Si Si O O Si O O O Si Si O O O Si O Si O Si O O O O O Si Si Si O O Si Si O Si O Si O Si O O O Si O O O Si O O O Hf O O O Hf Hf Hf O O O Hf Hf O O O O O O O O O O O Hf O O Hf O Hf O Hf O O Hf Hf O O Hf O O Hf Hf Hf O O O O O Hf Hf Hf O O O O O O Hf O O O Hf Hf O O Hf Hf O O Tb Na Na Na O O Na Na O Tb O Na O O", "tags": "10001101011011010100010001101011110100110100101110011000110110110010001012112222121121221212222111111221211221212112211222212111121221121112221211111111111111", "positions_angstrom": [[3.8, 2.424, 13.615], [0.661, 9.747, 8.091], [6.392, 0.08, 5.826], [7.056, 6.276, 7.716], [9.582, 1.493, 11.656], [6.536, 4.167, 9.397], [3.548, 4.322, 8.337], [0.604, 0.098, 13.022], [1.014, 5.761, 5.468], [2.236, 7.941, 9.086], [2.894, 9.182, 13.222], [2.032, 4.522, 5.767], [3.05, 6.969, 11.723], [7.407, 9.524, 9.709], [0.21, 8.219, 5.973], [8.72, 2.065, 9.335], [8.786, 9.761, 6.815], [3.683, 5.331, 9.603], [6.623, 9.384, 8.24], [3.448, 2.837, 8.985], [7.683, 5.137, 8.646], [3.803, 8.334, 12.198], [4.848, 4.446, 7.368], [6.923, 8.059, 5.89], [3.56, 4.6, 5.115], [0.879, 6.944, 9.204], [4.719, 3.128, 11.266], [0.083, 6.417, 7.879], [2.62, 9.424, 9.774], [8.781, 2.547, 7.84], [8.979, 9.932, 9.546], [2.727, 4.528, 12.045], [1.408, 9.462, 13.882], [1.673, 10.137, 15.296], [0.452, 0.403, 5.712], [5.619, 3.977, 16.492], [10.4, 6.648, 6.269], [6.131, 1.59, 6.393], [1.25, 5.724, 10.186], [8.27, 6.805, 12.532], [1.228, 3.154, 5.318], [3.29, 3.017, 12.22], [7.602, 1.926, 6.952], [0.953, 1.858, 6.279], [10.287, 7.88, 9.92], [5.069, 4.354, 5.761], [8.399, 5.873, 9.913], [5.222, 8.069, 12.838], [7.396, 2.907, 11.413], [2.431, 1.623, 6.888], [10.278, 2.245, 7.333], [0.496, 1.636, 12.581], [8.22, 1.668, 10.794], [3.51, 1.493, 8.08], [5.62, 2.829, 5.441], [5.017, 1.381, 7.546], [7.597, 6.673, 11.115], [6.166, 3.941, 11.017], [8.871, 6.285, 5.783], [2.716, 5.639, 10.886], [1.222, 9.93, 10.49], [7.275, 6.494, 6.124], [7.144, 8.139, 10.483], [10.486, 9.438, 9.568], [2.263, 4.556, 7.379], [8.531, 4.134, 7.708], [7.1, 0.398, 10.622], [10.399, 9.663, 6.645], [6.222, 5.468, 5.369], [3.064, 0.186, 8.89], [0.563, 8.122, 13.852], [7.186, 9.444, 6.705], [2.302, 9.817, 17.941], [3.92, 10.287, 22.358], [5.816, 6.631, 16.648], [9.225, 7.675, 18.261], [9.156, 2.64, 20.356], [7.416, 7.847, 22.312], [7.422, 10.289, 22.36], [5.667, 3.888, 21.94], [5.757, 2.628, 18.123], [7.419, 1.229, 20.835], [9.262, 0.984, 16.744], [7.684, 9.067, 18.296], [3.918, 2.594, 22.307], [0.747, 10.675, 16.991], [3.922, 6.474, 20.834], [9.169, 0.11, 20.546], [8.72, 3.536, 16.169], [3.916, 5.037, 22.366], [3.99, 5.421, 14.697], [2.162, 2.634, 20.355], [0.422, 5.034, 22.37], [9.164, 7.888, 20.355], [5.671, 0.111, 20.543], [7.356, 1.322, 18.637], [7.462, 3.844, 18.392], [6.236, 3.896, 13.359], [2.088, 2.841, 18.247], [7.371, 6.558, 18.698], [0.245, 3.795, 17.774], [5.672, 9.139, 21.932], [5.665, 2.637, 20.352], [3.983, 5.715, 16.633], [7.417, 5.039, 22.37], [9.094, 2.58, 18.145], [3.239, 4.327, 17.814], [0.412, 2.592, 22.311], [9.166, 3.889, 21.945], [5.849, 7.94, 18.21], [5.671, 5.358, 20.55], [5.553, 9.38, 16.905], [7.419, 6.477, 20.84], [3.952, 7.047, 18.584], [1.908, 2.136, 11.851], [2.173, 9.136, 21.933], [0.423, 6.471, 20.838], [7.392, 10.392, 16.854], [0.101, 5.251, 14.73], [2.178, 7.883, 20.348], [7.412, 2.596, 22.313], [3.926, 7.845, 22.306], [9.17, 5.362, 20.558], [2.02, 7.884, 18.125], [3.919, 1.225, 20.833], [0.134, 3.594, 15.643], [0.464, 6.742, 18.8], [8.05, 9.236, 15.343], [0.422, 1.379, 18.732], [0.428, 7.842, 22.304], [5.974, 1.458, 16.457], [2.171, 5.356, 20.548], [9.17, 9.14, 21.938], [1.654, 2.101, 16.408], [7.566, 5.711, 14.868], [0.42, 10.283, 22.363], [7.437, 5.225, 16.837], [5.569, 2.591, 14.629], [3.93, 1.754, 18.599], [2.167, 0.108, 20.544], [0.418, 1.224, 20.837], [2.168, 3.888, 21.94], [2.461, 6.99, 16.426], [5.672, 7.886, 20.348], [5.821, 6.01, 13.727], [3.835, 0.272, 16.69], [1.97, 6.349, 14.195], [5.26, 0.679, 11.945], [3.851, 9.257, 10.825], [6.402, 1.05, 13.844], [5.844, 9.389, 14.539], [8.704, 0.531, 14.047], [6.277, 5.594, 11.404], [9.216, 7.24, 14.674], [0.01, 2.542, 13.819], [8.596, 4.225, 13.36], [10.514, 8.816, 17.27], [9.038, 6.46, 16.748]]}, "notes_on_the_results": {"known_limit": "Where our DFT code holds a lanthanide's 4f shell in the core, it uses pslibrary's PAW files with an added f projector. That projector was set by agreement with VASP, so a repeat in VASP isn't wholly independent. "}, "run_times": ["melt and quench of 2 cells with the learned potential PET-MAD, 64 runs (158 atoms): 2,491 to 6,196 s each on 4 vCPUs (AMD EPYC, Intel Xeon).", "r²SCAN relaxation in our DFT code, 127 runs (158 atoms): 100 to 1,220 s each on 16 vCPUs (AMD EPYC, Intel Xeon).", "HSE06 single point in our DFT code, 4 runs (158 atoms): 748 to 918 s each on 16 vCPUs (Intel Xeon)."]}